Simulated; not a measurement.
{"material": "amorphous HfO₂ on In₂AsP", "family": "amorphous insulators on silicon, germanium and other cubic channels", "design": {"channel": "In2AsP", "host": "Hf", "guest": null, "share": 0.1, "nitrogen": 0}, "what": "one periodic stack of amorphous HfO₂ and In₂AsP(001), with two interfaces", "formula": "Hf48In48As20O108P20", "method": "A stack is periodic, with two abrupt interfaces on In₂AsP(001), and has no native oxide, interlayer, hydrogen or fixed charge. Both of the channel's faces end in In. The insulator has just enough extra anions to take the electrons of the faces' cut bonds. The channel is an unstrained, ordered cell of eight atoms, and not a random alloy. The insulator was melted and quenched between the faces by the learned potential PET-MAD, with every mass set to 25 u, under restraints that keep the channel whole, its back bonds free of anions, the anions apart and the film unpolarised. Then r²SCAN relaxed it for up to about eight steps at one k-point, with the channel's inner planes held, and lined up the two sides by the potentials at their atoms. The insulator's edges are medians over 6 cells of the glass alone, which PET-MAD quenched and r²SCAN relaxed. They are from PBE0 with 1/ε∞ of exact exchange, in one snapshot of PET-MAD's zero-point and 300 K vibrations. The channel's edges are HSE06's at r²SCAN's lattice, with the valence edge raised as spin–orbit coupling raises r²SCAN's. The code is our DFT code, but for the channel's lattice and spin–orbit shift and the glass's ε∞, which are VASP's.", "check_against_measurements": {"summary": "This method failed its check, against internal photoemission from one group on 12 channels and photoemission from seven groups on silicon. Between channels, a change in the insulator's conduction edge over the channel's valence edge was 0.68 eV off (root mean square), where 0.5 was allowed and predicting no change gives 0.70. A change of insulator was 0.69 eV off for electrons, against 0.64, and 0.87 for holes, against 0.92. Without silica, both were about twice as far off as predicting no change. Against internal photoemission, the conduction edges of insulators other than silica lay 0.5 eV too low on silicon, on average, and 0.5 eV too high on germanium. Barriers for holes were 0.7 eV too high on average, and Al₂O₃'s and HfO₂'s on silicon 0.9 to 2.3 eV too high. Nine of the alloy channels weren't compared, SiGe among them. The channel's gap, which the barrier for electrons subtracts, is unchecked, as are the density, the permittivity and the bonds.", "properties": {}}, "caveats": ["The potential feels no long-range field, and it sets where the ions near the interface end up, and so the interface's dipole. Melting eight pairs again in r²SCAN moved their mean barriers by up to 0.7 eV, and the standard errors leave that out.", "A stack has a gap if r²SCAN gives it over 0.3 eV at its one k-point. The others are averaged in, and the mean is unsound if they are the majority.", "By our own rule, a cell is partly crystallised if its cations' strongest Bragg peak is over half a perfect crystal's. Glassy ones have 0.15 to 0.4 of it, and some lie between.", "The hybrid's gaps of these glasses can miss those of real films by about 2 eV either way. Silica's is 9.9 eV against a measured 8.9 (Afanas'ev and Stesmans, 2000)."], "this_stack": {"electron_barrier_ev": 2.738, "hole_barrier_ev": 2.752, "r2scan_gap_at_one_k_point_ev": 1.473}, "mean_of_all_stacks": {"electron_barrier_ev": 2.99, "hole_barrier_ev": 2.499, "percent_with_a_gap": 100.0}, "partly_crystallised": false, "strongest_bragg_peak_of_the_cations": 0.264, "mean_atom_of_the_channel_faces": {"bonds_to_insulator_anions": 2.375, "bonds_to_insulator_cations": 0.188, "bonds_along_the_face": 0.0, "share_with_under_four_bonds": 0.062}, "largest_force_left_ev_angstrom": 0.397, "quench_ps": 13.8, "structure_from_learned_potential": {"lattice_angstrom": [[12.012, 0.0, 0.0], [0.0, 12.012, 0.0], [0.0, 0.0, 31.679]], "sites_fractional": [["In", 0.0421, 0.0354, 0.48], ["In", 0.2398, 0.2678, 0.4867], ["In", 0.0091, 0.5044, 0.4642], ["In", 0.244, 0.7633, 0.4726], ["In", 0.4716, 0.9938, 0.4703], ["In", 0.8096, 0.2694, 0.4798], ["In", 0.4949, 0.4744, 0.4697], ["In", 0.7078, 0.7176, 0.4709], ["P", 0.1359, 0.3733, 0.4248], ["As", 0.3635, 0.1425, 0.4289], ["P", 0.126, 0.8899, 0.4274], ["As", 0.3747, 0.6245, 0.4286], ["P", 0.6398, 0.3585, 0.4314], ["As", 0.8842, 0.1169, 0.4284], ["P", 0.6168, 0.8766, 0.4277], ["As", 0.864, 0.6235, 0.4239], ["In", 0.0072, 0.25, 0.3798], ["In", 0.2508, 0.007, 0.3786], ["In", 0.0025, 0.7539, 0.3806], ["In", 0.2486, 0.5031, 0.3788], ["In", 0.5077, 0.2474, 0.3804], ["In", 0.7444, 0.9982, 0.3805], ["In", 0.5011, 0.7485, 0.3793], ["In", 0.7413, 0.4929, 0.3785], ["P", 0.125, 0.125, 0.3318], ["As", 0.375, 0.375, 0.3318], ["P", 0.125, 0.625, 0.3318], ["As", 0.375, 0.875, 0.3318], ["P", 0.625, 0.125, 0.3318], ["As", 0.875, 0.375, 0.3318], ["P", 0.625, 0.625, 0.3318], ["As", 0.875, 0.875, 0.3318], ["In", 0.004, 0.0, 0.2844], ["In", 0.246, 0.25, 0.2844], ["In", 0.004, 0.5, 0.2844], ["In", 0.246, 0.75, 0.2844], ["In", 0.504, 0.0, 0.2844], ["In", 0.746, 0.25, 0.2844], ["In", 0.504, 0.5, 0.2844], ["In", 0.746, 0.75, 0.2844], ["P", 0.125, 0.375, 0.237], ["As", 0.375, 0.125, 0.237], ["P", 0.125, 0.875, 0.237], ["As", 0.375, 0.625, 0.237], ["P", 0.625, 0.375, 0.237], ["As", 0.875, 0.125, 0.237], ["P", 0.625, 0.875, 0.237], ["As", 0.875, 0.625, 0.237], ["In", 0.004, 0.25, 0.1896], ["In", 0.246, 0.0, 0.1896], ["In", 0.004, 0.75, 0.1896], ["In", 0.246, 0.5, 0.1896], ["In", 0.504, 0.25, 0.1896], ["In", 0.746, 0.0, 0.1896], ["In", 0.504, 0.75, 0.1896], ["In", 0.746, 0.5, 0.1896], ["P", 0.125, 0.125, 0.1422], ["As", 0.375, 0.375, 0.1422], ["P", 0.125, 0.625, 0.1422], ["As", 0.375, 0.875, 0.1422], ["P", 0.625, 0.125, 0.1422], ["As", 0.875, 0.375, 0.1422], ["P", 0.625, 0.625, 0.1422], ["As", 0.875, 0.875, 0.1422], ["In", 0.0152, 0.9957, 0.0955], ["In", 0.2583, 0.2355, 0.0948], ["In", 0.0023, 0.5018, 0.0975], ["In", 0.2451, 0.7542, 0.095], ["In", 0.504, 0.0003, 0.0947], ["In", 0.7513, 0.2482, 0.0952], ["In", 0.5184, 0.4881, 0.095], ["In", 0.7411, 0.7502, 0.0947], ["P", 0.1379, 0.3795, 0.055], ["As", 0.3799, 0.115, 0.0422], ["P", 0.1434, 0.8897, 0.0452], ["As", 0.3962, 0.6359, 0.0522], ["P", 0.6483, 0.3811, 0.0465], ["As", 0.9017, 0.1371, 0.0515], ["P", 0.6389, 0.8876, 0.0451], ["As", 0.8687, 0.6186, 0.0494], ["In", 0.9985, 0.3007, 0.0043], ["In", 0.2675, 0.9965, 0.9791], ["In", 0.0023, 0.7593, 0.0145], ["In", 0.2499, 0.5203, 0.0147], ["In", 0.5572, 0.2209, 0.0092], ["In", 0.7893, 0.0054, 0.0028], ["In", 0.4746, 0.8016, 0.0077], ["In", 0.7907, 0.4976, 0.9866], ["O", 0.6134, 0.2334, 0.5751], ["O", 0.8545, 0.0173, 0.7043], ["O", 0.9812, 0.6756, 0.8476], ["O", 0.6647, 0.5512, 0.95], ["O", 0.9412, 0.2262, 0.6625], ["Hf", 0.9006, 0.0534, 0.5731], ["O", 0.2171, 0.073, 0.6133], ["O", 0.5961, 0.6283, 0.7852], ["O", 0.6997, 0.4772, 0.5979], ["O", 0.254, 0.583, 0.5644], ["O", 0.4143, 0.0314, 0.7594], ["O", 0.7439, 0.0012, 0.5452], ["O", 0.2639, 0.8538, 0.7485], ["O", 0.1653, 0.4562, 0.7777], ["O", 0.6446, 0.4261, 0.8348], ["O", 0.8664, 0.1918, 0.5368], ["Hf", 0.9361, 0.6396, 0.7049], ["O", 0.6776, 0.3247, 0.9074], ["O", 0.9652, 0.6171, 0.5696], ["O", 0.7644, 0.2157, 0.7341], ["O", 0.6181, 0.5711, 0.5033], ["O", 0.8314, 0.7838, 0.5089], ["Hf", 0.9285, 0.1531, 0.8421], ["O", 0.8958, 0.8686, 0.9809], ["Hf", 0.6909, 0.7574, 0.7528], ["O", 0.1017, 0.1711, 0.8684], ["O", 0.8472, 0.3344, 0.9755], ["O", 0.0785, 0.4835, 0.8714], ["O", 0.328, 0.9274, 0.5809], ["Hf", 0.3739, 0.7657, 0.7151], ["O", 0.2202, 0.6526, 0.9004], ["O", 0.4262, 0.8055, 0.8153], ["O", 0.015, 0.1728, 0.5925], ["O", 0.5002, 0.3723, 0.6719], ["O", 0.3095, 0.1535, 0.5285], ["Hf", 0.8835, 0.8731, 0.6609], ["Hf", 0.588, 0.3592, 0.6127], ["O", 0.1777, 0.7571, 0.608], ["O", 0.4831, 0.3408, 0.7692], ["O", 0.8993, 0.4868, 0.7978], ["O", 0.6874, 0.137, 0.9766], ["O", 0.7299, 0.6794, 0.5899], ["Hf", 0.8704, 0.3412, 0.7664], ["Hf", 0.7525, 0.8298, 0.5574], ["Hf", 0.4481, 0.6442, 0.8126], ["O", 0.4837, 0.6066, 0.8753], ["O", 0.0325, 0.9818, 0.544], ["Hf", 0.6621, 0.255, 0.8481], ["O", 0.7622, 0.1367, 0.8756], ["O", 0.4161, 0.9157, 0.6824], ["O", 0.3903, 0.8537, 0.4972], ["O", 0.2556, 0.6807, 0.683], ["O", 0.7538, 0.5751, 0.87], ["O", 0.0849, 0.1005, 0.7129], ["O", 0.7197, 0.423, 0.7537], ["O", 0.6904, 0.2911, 0.6623], ["O", 0.3665, 0.2828, 0.6018], ["O", 0.3561, 0.6207, 0.756], ["O", 0.0749, 0.076, 0.791], ["Hf", 0.3303, 0.4088, 0.7761], ["Hf", 0.1151, 0.2168, 0.7611], ["O", 0.0294, 0.7562, 0.9187], ["O", 0.2613, 0.3465, 0.8881], ["Hf", 0.4623, 0.8511, 0.5538], ["O", 0.3355, 0.1875, 0.6896], ["O", 0.0283, 0.9744, 0.6341], ["O", 0.7317, 0.8131, 0.6878], ["O", 0.3329, 0.075, 0.8336], ["O", 0.1829, 0.6626, 0.818], ["Hf", 0.3948, 0.251, 0.9061], ["Hf", 0.325, 0.3373, 0.6626], ["O", 0.4872, 0.2342, 0.8534], ["Hf", 0.3602, 0.1089, 0.582], ["O", 0.7733, 0.7307, 0.8124], ["O", 0.604, 0.7748, 0.5306], ["O", 0.2776, 0.2497, 0.781], ["O", 0.4939, 0.0931, 0.6281], ["O", 0.5967, 0.8933, 0.6041], ["O", 0.1268, 0.9712, 0.9295], ["O", 0.0724, 0.3881, 0.9506], ["O", 0.62, 0.0027, 0.6981], ["Hf", 0.7992, 0.1645, 0.6727], ["O", 0.3536, 0.5007, 0.8277], ["Hf", 0.1578, 0.9146, 0.5851], ["Hf", 0.0066, 0.3884, 0.6623], ["Hf", 0.3347, 0.5113, 0.8931], ["O", 0.7999, 0.6345, 0.7404], ["O", 0.8051, 0.2622, 0.815], ["Hf", 0.793, 0.2117, 0.9331], ["O", 0.4551, 0.7214, 0.6561], ["O", 0.0506, 0.6316, 0.7521], ["O", 0.5514, 0.175, 0.7314], ["Hf", 0.9591, 0.9298, 0.9252], ["Hf", 0.0922, 0.1319, 0.6487], ["O", 0.2918, 0.4328, 0.7146], ["O", 0.957, 0.4079, 0.6015], ["O", 0.8667, 0.8869, 0.5976], ["O", 0.502, 0.0241, 0.542], ["Hf", 0.6118, 0.4902, 0.8969], ["O", 0.9207, 0.5749, 0.9412], ["Hf", 0.6931, 0.0635, 0.755], ["O", 0.2074, 0.898, 0.8465], ["O", 0.9496, 0.9929, 0.8647], ["O", 0.773, 0.0801, 0.6204], ["O", 0.2594, 0.5023, 0.9505], ["Hf", 0.4435, 0.1718, 0.793], ["O", 0.113, 0.6278, 0.9951], ["O", 0.8538, 0.0494, 0.7895], ["Hf", 0.7402, 0.5502, 0.8052], ["O", 0.9036, 0.7038, 0.6476], ["O", 0.0806, 0.1961, 0.5011], ["O", 0.2993, 0.1111, 0.9226], ["Hf", 0.4548, 0.0742, 0.6923], ["Hf", 0.6086, 0.3293, 0.7205], ["O", 0.9692, 0.8612, 0.7936], ["O", 0.829, 0.8361, 0.891], ["Hf", 0.0091, 0.2988, 0.5491], ["Hf", 0.113, 0.6636, 0.5513], ["Hf", 0.0579, 0.5519, 0.811], ["O", 0.6105, 0.1272, 0.8045], ["O", 0.9228, 0.3909, 0.5042], ["Hf", 0.5744, 0.8509, 0.6663], ["O", 0.4447, 0.6932, 0.5765], ["O", 0.461, 0.4161, 0.9104], ["Hf", 0.0856, 0.3299, 0.893], ["Hf", 0.6262, 0.0707, 0.5839], ["O", 0.3751, 0.8707, 0.9657], ["O", 0.081, 0.5327, 0.6812], ["O", 0.8739, 0.4998, 0.6715], ["O", 0.0078, 0.2771, 0.8046], ["Hf", 0.8531, 0.5636, 0.6099], ["O", 0.1677, 0.3624, 0.5478], ["O", 0.5397, 0.7809, 0.7284], ["Hf", 0.1927, 0.5727, 0.7253], ["O", 0.8878, 0.0709, 0.9474], ["O", 0.4929, 0.4684, 0.5767], ["O", 0.9285, 0.2653, 0.8934], ["Hf", 0.1336, 0.7552, 0.8639], ["O", 0.7051, 0.9088, 0.78], ["Hf", 0.203, 0.0488, 0.8777], ["Hf", 0.3187, 0.6559, 0.6218], ["Hf", 0.3178, 0.4236, 0.5651], ["O", 0.3704, 0.3961, 0.5055], ["Hf", 0.0962, 0.5716, 0.9375], ["Hf", 0.326, 0.9244, 0.7983], ["Hf", 0.983, 0.978, 0.7494], ["Hf", 0.8708, 0.6753, 0.8939], ["O", 0.0054, 0.3284, 0.7277], ["O", 0.3139, 0.4898, 0.6302], ["O", 0.1636, 0.8152, 0.5313], ["O", 0.1169, 0.6231, 0.4908], ["O", 0.9752, 0.8284, 0.7104], ["O", 0.154, 0.2986, 0.6543], ["Hf", 0.5925, 0.6041, 0.5635], ["O", 0.4616, 0.2397, 0.9588], ["Hf", 0.8373, 0.8877, 0.8259]]}, "structure_after_r2scan": {"lattice_angstrom": [[12.012, 0.0, 0.0], [0.0, 12.012, 0.0], [0.0, 0.0, 31.679]], "sites_fractional": [["In", 0.0285, 0.0302, 0.4794], ["In", 0.2209, 0.2681, 0.4852], ["In", 0.9975, 0.5032, 0.4635], ["In", 0.2264, 0.7591, 0.473], ["In", 0.4569, 0.9869, 0.471], ["In", 0.7917, 0.2738, 0.4746], ["In", 0.4787, 0.4714, 0.4695], ["In", 0.6917, 0.7136, 0.472], ["P", 0.1252, 0.3737, 0.4236], ["As", 0.3569, 0.1407, 0.4289], ["P", 0.1178, 0.8896, 0.4264], ["As", 0.3651, 0.6252, 0.4289], ["P", 0.6273, 0.361, 0.4298], ["As", 0.8746, 0.116, 0.4273], ["P", 0.6075, 0.8749, 0.4284], ["As", 0.8547, 0.627, 0.4249], ["In", 0.0014, 0.2446, 0.3795], ["In", 0.2482, 0.0043, 0.3787], ["In", 0.9982, 0.7508, 0.3808], ["In", 0.2455, 0.5004, 0.3788], ["In", 0.5015, 0.2418, 0.3799], ["In", 0.7395, 0.9941, 0.3807], ["In", 0.4967, 0.745, 0.3796], ["In", 0.7389, 0.4925, 0.3786], ["P", 0.125, 0.125, 0.3318], ["As", 0.375, 0.375, 0.3318], ["P", 0.125, 0.625, 0.3318], ["As", 0.375, 0.875, 0.3318], ["P", 0.625, 0.125, 0.3318], ["As", 0.875, 0.375, 0.3318], ["P", 0.625, 0.625, 0.3318], ["As", 0.875, 0.875, 0.3318], ["In", 0.004, 0.0, 0.2844], ["In", 0.246, 0.25, 0.2844], ["In", 0.004, 0.5, 0.2844], ["In", 0.246, 0.75, 0.2844], ["In", 0.504, 0.0, 0.2844], ["In", 0.746, 0.25, 0.2844], ["In", 0.504, 0.5, 0.2844], ["In", 0.746, 0.75, 0.2844], ["P", 0.125, 0.375, 0.237], ["As", 0.375, 0.125, 0.237], ["P", 0.125, 0.875, 0.237], ["As", 0.375, 0.625, 0.237], ["P", 0.625, 0.375, 0.237], ["As", 0.875, 0.125, 0.237], ["P", 0.625, 0.875, 0.237], ["As", 0.875, 0.625, 0.237], ["In", 0.004, 0.25, 0.1896], ["In", 0.246, 0.0, 0.1896], ["In", 0.004, 0.75, 0.1896], ["In", 0.246, 0.5, 0.1896], ["In", 0.504, 0.25, 0.1896], ["In", 0.746, 0.0, 0.1896], ["In", 0.504, 0.75, 0.1896], ["In", 0.746, 0.5, 0.1896], ["P", 0.125, 0.125, 0.1422], ["As", 0.375, 0.375, 0.1422], ["P", 0.125, 0.625, 0.1422], ["As", 0.375, 0.875, 0.1422], ["P", 0.625, 0.125, 0.1422], ["As", 0.875, 0.375, 0.1422], ["P", 0.625, 0.625, 0.1422], ["As", 0.875, 0.875, 0.1422], ["In", 0.0123, 0.9974, 0.0958], ["In", 0.253, 0.2434, 0.0939], ["In", 0.9982, 0.5059, 0.0972], ["In", 0.2453, 0.753, 0.0936], ["In", 0.5015, 0.0023, 0.094], ["In", 0.7451, 0.2542, 0.0944], ["In", 0.5115, 0.4942, 0.0932], ["In", 0.7388, 0.7523, 0.0939], ["P", 0.1265, 0.3843, 0.0536], ["As", 0.3728, 0.1164, 0.0422], ["P", 0.1397, 0.893, 0.045], ["As", 0.3806, 0.6274, 0.0457], ["P", 0.6448, 0.3889, 0.0441], ["As", 0.8857, 0.1279, 0.0514], ["P", 0.6327, 0.8865, 0.0431], ["As", 0.8648, 0.6209, 0.0475], ["In", 0.9879, 0.2805, 0.0073], ["In", 0.2566, 0.9999, 0.979], ["In", 0.9969, 0.7647, 0.0135], ["In", 0.2188, 0.526, 0.0061], ["In", 0.5468, 0.2257, 0.0097], ["In", 0.7789, 0.0034, 0.9977], ["In", 0.4632, 0.8017, 0.0075], ["In", 0.7922, 0.5026, 0.9825], ["O", 0.5747, 0.2305, 0.5718], ["O", 0.808, 0.0145, 0.6914], ["O", 0.9677, 0.6475, 0.8535], ["O", 0.6963, 0.5731, 0.934], ["O", 0.924, 0.2288, 0.6607], ["Hf", 0.8641, 0.0553, 0.5655], ["O", 0.1854, 0.0759, 0.6073], ["O", 0.5803, 0.6332, 0.7858], ["O", 0.6763, 0.473, 0.5936], ["O", 0.2293, 0.5804, 0.5651], ["O", 0.3912, 0.0368, 0.7566], ["O", 0.7086, 0.9961, 0.5416], ["O", 0.1978, 0.8711, 0.742], ["O", 0.1487, 0.4387, 0.7817], ["O", 0.6295, 0.4159, 0.8297], ["O", 0.8404, 0.1933, 0.5305], ["Hf", 0.9069, 0.6279, 0.7012], ["O", 0.6706, 0.33, 0.9039], ["O", 0.9403, 0.6126, 0.5658], ["O", 0.7513, 0.2066, 0.7288], ["O", 0.5998, 0.5691, 0.5031], ["O", 0.8071, 0.7807, 0.5126], ["Hf", 0.9155, 0.155, 0.8455], ["O", 0.8903, 0.8643, 0.9754], ["Hf", 0.6718, 0.7576, 0.7492], ["O", 0.095, 0.1684, 0.8656], ["O", 0.8442, 0.3378, 0.9738], ["O", 0.0706, 0.4702, 0.8745], ["O", 0.3016, 0.9255, 0.581], ["Hf", 0.3406, 0.7692, 0.7197], ["O", 0.2118, 0.6536, 0.8784], ["O", 0.3675, 0.7991, 0.7903], ["O", 0.98, 0.1643, 0.5901], ["O", 0.4746, 0.3677, 0.6692], ["O", 0.289, 0.1506, 0.5251], ["Hf", 0.8641, 0.8714, 0.6607], ["Hf", 0.5627, 0.3569, 0.6098], ["O", 0.151, 0.7525, 0.6079], ["O", 0.4684, 0.3338, 0.7651], ["O", 0.8788, 0.4581, 0.7988], ["O", 0.6756, 0.1436, 0.9751], ["O", 0.7021, 0.6769, 0.5913], ["Hf", 0.8599, 0.3198, 0.7613], ["Hf", 0.7221, 0.8277, 0.5597], ["Hf", 0.4256, 0.6471, 0.8073], ["O", 0.4698, 0.6126, 0.8694], ["O", 0.0031, 0.9774, 0.543], ["Hf", 0.6524, 0.2471, 0.8443], ["O", 0.7509, 0.1378, 0.8758], ["O", 0.3826, 0.9084, 0.6837], ["O", 0.3697, 0.8487, 0.497], ["O", 0.2247, 0.6791, 0.6885], ["O", 0.7302, 0.5791, 0.8564], ["O", 0.0615, 0.0927, 0.7104], ["O", 0.7076, 0.4079, 0.7492], ["O", 0.6697, 0.296, 0.6579], ["O", 0.3393, 0.2801, 0.5999], ["O", 0.3393, 0.5973, 0.753], ["O", 0.1343, 0.0513, 0.7835], ["Hf", 0.3179, 0.4099, 0.7716], ["Hf", 0.1153, 0.2071, 0.7551], ["O", 0.0441, 0.7786, 0.9078], ["O", 0.2605, 0.3439, 0.8866], ["Hf", 0.435, 0.8458, 0.5552], ["O", 0.3043, 0.1828, 0.6901], ["O", 0.0154, 0.9596, 0.6361], ["O", 0.7068, 0.804, 0.686], ["O", 0.3267, 0.0754, 0.8335], ["O", 0.1458, 0.6532, 0.798], ["Hf", 0.3919, 0.2552, 0.9075], ["Hf", 0.3004, 0.3329, 0.6613], ["O", 0.4826, 0.2255, 0.8542], ["Hf", 0.3329, 0.1076, 0.5793], ["O", 0.7833, 0.7288, 0.801], ["O", 0.5769, 0.77, 0.5312], ["O", 0.2707, 0.2475, 0.7794], ["O", 0.4639, 0.0893, 0.6267], ["O", 0.567, 0.8907, 0.604], ["O", 0.1158, 0.9879, 0.9311], ["O", 0.0863, 0.3207, 0.9572], ["O", 0.5838, 0.983, 0.6978], ["Hf", 0.7801, 0.1691, 0.666], ["O", 0.3442, 0.4974, 0.8239], ["Hf", 0.1312, 0.9117, 0.5849], ["Hf", 0.9944, 0.3891, 0.6594], ["Hf", 0.3238, 0.5136, 0.8874], ["O", 0.7644, 0.6195, 0.7344], ["O", 0.795, 0.2411, 0.8105], ["Hf", 0.7826, 0.2175, 0.9329], ["O", 0.4204, 0.7137, 0.66], ["O", 0.9992, 0.5897, 0.7515], ["O", 0.5405, 0.1676, 0.721], ["Hf", 0.9556, 0.9287, 0.9212], ["Hf", 0.0638, 0.1263, 0.6456], ["O", 0.2521, 0.4243, 0.7126], ["O", 0.9409, 0.4038, 0.5983], ["O", 0.831, 0.8996, 0.5995], ["O", 0.4738, 0.0192, 0.5406], ["Hf", 0.6047, 0.4895, 0.8887], ["O", 0.9204, 0.5834, 0.9368], ["Hf", 0.6781, 0.0524, 0.7453], ["O", 0.2026, 0.8983, 0.8469], ["O", 0.9374, 0.9939, 0.8614], ["O", 0.7449, 0.1027, 0.6111], ["O", 0.2291, 0.5187, 0.9409], ["Hf", 0.4287, 0.1699, 0.7939], ["O", 0.1052, 0.6503, 0.9842], ["O", 0.8832, 0.0117, 0.7774], ["Hf", 0.7239, 0.5376, 0.7939], ["O", 0.8792, 0.7003, 0.6443], ["O", 0.0632, 0.1913, 0.5001], ["O", 0.3006, 0.1123, 0.9217], ["Hf", 0.4255, 0.0687, 0.6904], ["Hf", 0.5885, 0.3229, 0.7158], ["O", 1.0, 0.842, 0.8015], ["O", 0.8236, 0.8275, 0.884], ["Hf", 0.9882, 0.2948, 0.5472], ["Hf", 0.0907, 0.6623, 0.5511], ["Hf", 0.0311, 0.5269, 0.8129], ["O", 0.6, 0.1296, 0.7967], ["O", 0.9086, 0.3884, 0.5012], ["Hf", 0.5447, 0.8367, 0.6665], ["O", 0.4181, 0.6906, 0.5797], ["O", 0.4557, 0.4245, 0.907], ["Hf", 0.0888, 0.3182, 0.8979], ["Hf", 0.5951, 0.069, 0.5825], ["O", 0.3686, 0.8783, 0.9658], ["O", 0.0596, 0.5363, 0.6787], ["O", 0.8519, 0.4918, 0.6671], ["O", 0.9935, 0.2345, 0.7949], ["Hf", 0.8297, 0.5601, 0.6068], ["O", 0.1456, 0.3602, 0.5449], ["O", 0.516, 0.7716, 0.7272], ["Hf", 0.1592, 0.5672, 0.7302], ["O", 0.874, 0.0707, 0.9443], ["O", 0.4672, 0.4673, 0.5753], ["O", 0.9216, 0.2684, 0.8919], ["Hf", 0.1088, 0.7596, 0.8439], ["O", 0.694, 0.9095, 0.7781], ["Hf", 0.2001, 0.0491, 0.8782], ["Hf", 0.288, 0.6519, 0.6255], ["Hf", 0.2939, 0.4231, 0.564], ["O", 0.3504, 0.3968, 0.5044], ["Hf", 0.0864, 0.6131, 0.9226], ["Hf", 0.2774, 0.9485, 0.7902], ["Hf", 0.0235, 0.9447, 0.7489], ["Hf", 0.8303, 0.6627, 0.8929], ["O", 0.9989, 0.3294, 0.7244], ["O", 0.2885, 0.4855, 0.63], ["O", 0.1399, 0.8141, 0.5307], ["O", 0.1047, 0.6222, 0.4902], ["O", 0.951, 0.8166, 0.7123], ["O", 0.1327, 0.2907, 0.6489], ["Hf", 0.5673, 0.6021, 0.5631], ["O", 0.4428, 0.2651, 0.963], ["Hf", 0.8413, 0.8778, 0.8189]]}, "definitions": "The barrier for holes is the channel's valence edge less the insulator's, and that for electrons is the insulator's conduction edge less the channel's. By our own rule, the glass's valence edge passes over one filled level for every 20 anions, which in oxides usually puts it 0.2 to 0.7 eV under the highest, and with nitrogen can put it further. Its conduction edge passes over up to as many empty levels that are spread over fewer than ten atoms.", "run_times": ["r²SCAN and HSE06 on the channel's crystal in our DFT code (8 atoms): 118 s on 16 vCPUs (AMD EPYC).", "melt, quench and vibrations of the glass with PET-MAD, 6 runs (99 atoms): 858 to 1,550 s each on 4 vCPUs (AMD EPYC, Intel Xeon).", "r²SCAN relaxation of the glass in our DFT code, 6 runs (99 atoms): 121 to 575 s each on 16 vCPUs (AMD EPYC, Intel Xeon).", "levels of the glass in our DFT code, once with HSE06 and twice with dielectric-dependent PBE0, 6 runs (99 atoms): 457 to 883 s each on 16 vCPUs (AMD EPYC, Intel Xeon).", "melt and quench of the insulator on the channel with PET-MAD, 10 runs (244 atoms): 609 to 1,620 s each on 16 vCPUs (AMD EPYC, Intel Xeon).", "r²SCAN relaxation of the stack in our DFT code, 10 runs (244 atoms): 411 to 1,576 s each on 16 vCPUs (AMD EPYC, Intel Xeon)."]}